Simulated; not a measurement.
{"formula": "SrMg2Pd2", "space_group": "I4/mmm", "property": "relaxed structure and formation energy", "method": {"name": "r²SCAN", "program": "dft", "known_error": "On alloys and other crystals with few anions or none in our tests, it missed measured formation enthalpies by 0.05 eV per atom and volumes by 1.5% on average. Its competing phases and elements may have used any of our builds. Put on one zero, their energies agreed within 0.13 meV per atom in nine of ten, but about one magnetic run in fifty ended in another state."}, "notes": ["A learned potential took the relaxation's first steps, and DFT finished it. No distortion of lower symmetry was looked for, except any that an order of spins or orbitals brings, so the crystal may be unstable against one.", "The hull is built from a list of measured and predicted phases of these elements, in the same method. Most of those were relaxed by a learned potential and then loosely by DFT, which in a few left the potential's cell as it was.", "In our tests the cohesive energies of 22 transition metals missed by 0.4 eV per atom on average, and a compound carries its elements' errors in proportion.", "The states at the Fermi level are averaged over about 0.1 eV.", "The formation energy is relative to fcc Sr (ferromagnetic in r²SCAN, unlike the real metal; the moments lower that metal by about 8 meV per Sr atom), hcp Mg and fcc Pd (ferromagnetic in r²SCAN, unlike the real metal; the moments lower that metal by about 10 meV per Pd atom).", "Our list of phases has no other structure of this formula, so none was compared."], "structure": {"cell": {"a": 4.31, "c": 11.889}, "sites": [["Sr", "2a", 0, 0, 0], ["Mg", "4d", 0, 0.5, 0.25], ["Pd", "4e", 0, 0, 0.3865]], "relaxed_in": "r²SCAN", "before_relaxation": {"source": "a calculated one from the Open Quantum Materials Database", "space_group": "I4/mmm", "cell": {"a": 4.333, "c": 11.904}, "sites": [["Sr", "2a", 0, 0, 0], ["Mg", "4d", 0, 0.5, 0.25], ["Pd", "4e", 0, 0, 0.3857]]}}, "values": {"formation_energy_eV_per_atom": -0.58, "energy_above_hull_meV_per_atom": 29, "cohesive_energy_eV_per_atom": 3.26, "band_gap_eV": 0.0, "states_at_fermi_level_per_eV_per_atom": 0.34, "unenhanced_sommerfeld_coefficient_mJ_per_K2_per_mol_of_atoms": 0.81, "density_g_per_cm3": 5.25, "volume_Å3_per_atom": 22.09, "magnetic_order": "none", "dimensions_of_bonding": 3, "is_polar": false, "nearest_neighbours_Å": {"Mg–Pd": 2.7, "Sr–Pd": 3.33}, "neighbours": {"Sr": "8 Pd at 3.33 Å and 8 Mg at 3.67 Å", "Mg": "4 Pd at 2.70 Å, 4 Mg at 3.05 Å and 4 Sr at 3.67 Å [distorted cuboctahedron]", "Pd": "4 Mg at 2.70 Å, 1 Pd at 2.70 Å and 4 Sr at 3.33 Å"}, "lowest_mixture_of_other_formulas": [{"formula": "SrMgPd", "space_group": "Pnma", "share_of_atoms": 0.6, "formation_energy_eV_per_atom": -0.537, "structure_is_by_analogy": true}, {"formula": "MgPd", "space_group": "Pm-3m", "share_of_atoms": 0.4, "formation_energy_eV_per_atom": -0.717, "structure_is_from": "the Materials Project"}], "energy_above_that_mixture_meV_per_atom": 29}, "notes_on_the_results": {"notes": ["No lower state came from starting with parallel spins."]}, "run_times": {"relaxation_and_ground_state": ["The learned potential PET-MAD, first guess at the structure, which DFT may not use (5 atoms): 13 s on 4 vCPUs (AMD EPYC).", "r²SCAN single point, 5 runs (5 atoms): from 5 s (256 k-points, light settings) to 9 s (256 k-points, spin-polarised, light settings) on 4 vCPUs (AMD EPYC), summing to 34 s.", "r²SCAN relaxation (5 atoms, 400 k-points, 4 steps): 13 s on 4 vCPUs (AMD EPYC).", "r²SCAN relaxation (5 atoms, 864 k-points, 5 steps): 9 s on 16 vCPUs (AMD EPYC).", "r²SCAN single point with band energies (5 atoms, 400 k-points, bands at 184 k-points): 14 s on 4 vCPUs (AMD EPYC).", "Together these used 7.3 vCPU-minutes."]}}